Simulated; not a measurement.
{"formula": "Y2ZrIr4Ge3", "space_group": "P-4m2", "property": "electric field gradients and quadrupole couplings", "method": {"name": "r²SCAN", "program": "dft", "known_error": "These runs use's own PAW data, which differ from the ground state's."}, "notes": ["The gradients are for atoms at rest. Vzz is the tensor's principal value of largest size. A coupling is the size of eQVzz/h, for the isotope's tabulated quadrupole moment Q (Stone, IAEA, INDC(NDS)-0833, 2021). A site's number counts its element's sites in the structure's order.", "Spin–orbit coupling is left out, which can move the gradients at and beside Ir. In our tests it moved some heavy elements' by next to nothing, and Bi's in Bi₂Se₃ by over half."], "caution": "Some of these results are doubtful; see the notes after them.", "values": {"sites": {"Y": {"Vzz_1e21_V_per_m2": 2.68, "asymmetry": 0.14}, "Zr": {"Vzz_1e21_V_per_m2": 2.66, "asymmetry": 0.0, "isotope": "91Zr", "quadrupole_coupling_size_MHz": 11.3, "highest_NQR_line_MHz": 3.4}, "Ir1": {"Vzz_1e21_V_per_m2": 15.1, "asymmetry": 0.0, "Vzz_axis": "along c", "isotope": "191Ir", "quadrupole_coupling_size_MHz": 299, "highest_NQR_line_MHz": 149}, "Ir2": {"Vzz_1e21_V_per_m2": 12.7, "asymmetry": 0.0, "Vzz_axis": "along c", "isotope": "191Ir", "quadrupole_coupling_size_MHz": 251, "highest_NQR_line_MHz": 125}, "Ir3": {"Vzz_1e21_V_per_m2": 37.0, "asymmetry": 0.17, "Vzz_axis": "at right angles to c", "isotope": "191Ir", "quadrupole_coupling_size_MHz": 731, "highest_NQR_line_MHz": 367}, "Ge1": {"Vzz_1e21_V_per_m2": 5.37, "asymmetry": 0.0, "isotope": "73Ge", "quadrupole_coupling_size_MHz": 25.5, "highest_NQR_line_MHz": 4.24}, "Ge2": {"Vzz_1e21_V_per_m2": -6.35, "asymmetry": 0.12, "isotope": "73Ge", "quadrupole_coupling_size_MHz": 30.1, "highest_NQR_line_MHz": 5.01}}}, "structure": {"cell": {"a": 4.107, "c": 10.959}, "sites": [["Y", "2g", 0, 0.5, 0.2705], ["Zr", "1a", 0, 0, 0], ["Ir", "1c", 0.5, 0.5, 0.5], ["Ir", "1d", 0, 0, 0.5], ["Ir", "2g", 0, 0.5, 0.848], ["Ge", "1b", 0.5, 0.5, 0], ["Ge", "2g", 0, 0.5, 0.6263]], "relaxed_in": "r²SCAN", "starting_structure": "a calculated one from the Alexandria database"}, "ground_state": {"method": "r²SCAN", "program": "dft", "energy_above_hull_meV_per_atom": 53, "magnetic_order": "none"}, "notes_on_the_results": {"notes": ["By Löwdin's projections in the DFT code, Ir1's d orbitals hold 8.12 electrons, and dxy + dx²−y² − (dxz + dyz)/2 − dz² is −0.18, with z along the axis of Vzz; Ir2's d orbitals hold 8.09 electrons, and dxy + dx²−y² − (dxz + dyz)/2 − dz² is −0.10, with z along the axis of Vzz; Ir3's d orbitals hold 8.12 electrons, and dxy + dx²−y² − (dxz + dyz)/2 − dz² is −0.05, with z along the axis of Vzz. These counts move charge from anions to cations, so they compare only between sites with like neighbours, and to about 0.03 electron. A positive imbalance makes Vzz more positive, but uneven p orbitals, which aren't counted, often outweigh it.", "The gradient at Ir1, Ir2 and Ir3 is less sure than the known error says.", "At Y, Zr, Ge1 and Ge2, a coarser mesh of k-points may change the gradient by up to a quarter, or by 0.04 × 10²¹ V/m² where it is small."]}, "run_times": {"this_property": ["r²SCAN single point with electric field gradients (10 atoms, 2,250 k-points): 2.1 min on 4 vCPUs (Intel Xeon).", "r²SCAN single point with electric field gradients on a coarser k-mesh as a check (10 atoms, 968 k-points): 70 s on 4 vCPUs (Intel Xeon).", "r²SCAN single point (10 atoms, 486 k-points): 45 s on 4 vCPUs (AMD EPYC).", "Together these used 16 vCPU-minutes."]}}